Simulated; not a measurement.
{"formula": "VMo5", "space_group": "Cmmm", "property": "plasma frequency and Fermi velocity", "method": {"name": "r²SCAN", "program": "The DFT code and BoltzTraP2 26.3.1", "known_error": "In our tests on 28 metals, its plasma frequencies missed the measured ones by 13% in the median and were mostly too high, most of all in the magnets Fe and FeSn, at 1.7 and 2.6 times the measured."}, "notes": ["BoltzTraP2 interpolated the bands from 6864 irreducible k-points. The sums over the Fermi surface are at 300 K, without spin–orbit coupling. The plasma frequency is Drude's, unscreened. All electrons are taken to have one mean free path λ, which isn't calculated. Correlations that make electrons heavier are left out."], "values": {"plasma_frequency_eV": 7.16, "rms_fermi_velocity_1e5_m_per_s": 7.85, "resistivity_times_mean_free_path_1e-16_ohm_m2": 7.96, "lowest_plasma_frequency_eV": 6.94, "highest_plasma_frequency_eV": 7.37, "resistivity_times_mean_free_path_along_best_axis_1e-16_ohm_m2": 7.69, "resistivity_times_mean_free_path_along_worst_axis_1e-16_ohm_m2": 8.18}, "structure": {"cell": {"a": 4.418, "b": 9.369, "c": 4.413}, "sites": [["V", "2a", 0, 0, 0], ["Mo", "2c", 0.5, 0, 0.5], ["Mo", "4i", 0, 0.3333, 0], ["Mo", "4j", 0, 0.1654, 0.5]], "relaxed_in": "r²SCAN", "starting_structure": "a calculated one from the Alexandria database"}, "ground_state": {"method": "r²SCAN", "program": "dft", "energy_above_hull_meV_per_atom": 0, "magnetic_order": "none"}, "notes_on_the_results": {"notes": ["The plasma frequency is 7.37 eV along a, 7.18 along c and 6.94 along b, with a root mean square of 7.16.", "The resistivity times λ is 7.69 × 10⁻¹⁶ Ω m² along a, 8.02 along b and 8.18 along c, with a harmonic mean of 7.96."]}, "run_times": {"this_property": ["r²SCAN single point with band energies, 5 runs (6 atoms, 504 k-points): from 12 s (bands at 150 k-points) to 16 s (bands at 320 k-points) on 4 vCPUs (AMD EPYC), summing to 74 s.", "r²SCAN single point with band energies, 8 runs (6 atoms, 504 k-points): from 8 s (bands at 348 k-points) to 18 s (bands at 1,716 k-points) on 16 vCPUs (AMD EPYC), summing to 1.8 min.", "BoltzTraP2, band interpolation and Boltzmann transport, 4 runs (6 atoms): from 14 s (6 bands, 150 irreducible k-points) to 37 s (8 bands, 2,376 irreducible k-points) on 4 vCPUs (Intel Xeon), summing to 84 s.", "BoltzTraP2, band interpolation and Boltzmann transport (6 atoms, 8 bands, 6,864 irreducible k-points): 2.8 min on 32 vCPUs (AMD EPYC).", "Together these used 2.1 vCPU-hours."]}}